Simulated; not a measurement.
{"formula": "Sr2Zn4In3Ge", "space_group": "P-4m2", "property": "plasma frequency and Fermi velocity", "method": {"name": "r²SCAN", "program": "The DFT code and BoltzTraP2 26.3.1", "known_error": "In our tests on 28 metals, its plasma frequencies missed the measured ones by 13% in the median and were mostly too high, most of all in the magnets Fe and FeSn, at 1.7 and 2.6 times the measured."}, "notes": ["BoltzTraP2 interpolated the bands from 594 irreducible k-points. The sums over the Fermi surface are at 300 K, without spin–orbit coupling. The plasma frequency is Drude's, unscreened. All electrons are taken to have one mean free path λ, which isn't calculated. Correlations that make electrons heavier are left out."], "structure": {"cell": {"a": 4.519, "c": 11.327}, "sites": [["Sr", "2g", 0, 0.5, 0.2533], ["Zn", "1a", 0, 0, 0], ["Zn", "1b", 0.5, 0.5, 0], ["Zn", "2g", 0, 0.5, 0.6324], ["In", "1c", 0.5, 0.5, 0.5], ["In", "2g", 0, 0.5, 0.8666], ["Ge", "1d", 0, 0, 0.5]], "relaxed_in": "r²SCAN", "starting_structure": "a calculated one from the Alexandria database"}, "values": {"plasma_frequency_eV": 5.04, "rms_fermi_velocity_1e5_m_per_s": 8.05, "resistivity_times_mean_free_path_1e-16_ohm_m2": 16.3, "lowest_plasma_frequency_eV": 3.53, "highest_plasma_frequency_eV": 5.64, "resistivity_times_mean_free_path_along_best_axis_1e-16_ohm_m2": 13.1, "resistivity_times_mean_free_path_along_worst_axis_1e-16_ohm_m2": 31.8}, "ground_state": {"method": "r²SCAN", "program": "dft", "energy_above_hull_meV_per_atom": 79, "magnetic_order": "none"}, "notes_on_the_results": {"notes": ["The plasma frequency is 5.64 eV in the ab plane and 3.53 along c, with a root mean square of 5.04. On their own k-mesh, these sums have 0.35 states per eV and atom at the Fermi level.", "The resistivity times λ is 13.1 × 10⁻¹⁶ Ω m² in the ab plane and 31.8 along c, with a harmonic mean of 16.3."]}, "run_times": {"this_property": ["r²SCAN single point with band energies (10 atoms, 196 k-points, bands at 42 k-points): 24 s on 4 vCPUs (AMD EPYC).", "r²SCAN single point with band energies, 6 runs (10 atoms, 196 k-points): from 13 s (bands at 234 k-points) to 36 s (bands at 320 k-points) on 16 vCPUs (AMD EPYC), summing to 2.5 min.", "BoltzTraP2, band interpolation and Boltzmann transport, 4 runs (10 atoms, 5 bands): from 5 s (42 irreducible k-points) to 11 s (594 irreducible k-points) on 4 vCPUs, summing to 32 s.", "Together these used 44 vCPU-minutes."]}}